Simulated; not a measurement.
{"formula": "Cu3In3O8", "space_group": "P2_1/c", "property": "band gap and magnetic moments under pressure", "method": {"name": "r²SCAN, from cells of slightly less and more volume with the shape and atoms relaxed, at 0 K", "program": "dft", "known_error": "In our tests of r²SCAN on nine mostly stiff crystals without moments, the gap's dE/d ln V was on average 1.0 eV from the measured one and its dE/dP 7 meV per GPa, though a soft crystal's error per GPa can be many times that, and those tests say nothing of a magnet's slopes."}, "notes": ["The remaining notes are on the crystal's structure and ground state.", "r²SCAN can choose the wrong magnetic order, or give one to a crystal that really has none."], "caution": "Some of these results are doubtful; see the notes after them.", "values": {"gap_slope_with_pressure_meV_per_GPa": 5.3, "gap_slope_with_log_volume_eV": -0.75, "least_direct_gap_slope_with_log_volume_eV": -1.31, "log_moment_slope_with_log_volume": 0.21, "hydrostatic_bulk_modulus_GPa": 141}, "structure": {"cell": {"a": 6.11, "b": 10.066, "c": 5.894, "beta": 110.75}, "sites": [["Cu", "2a", 0, 0, 0], ["Cu", "4e", 0.0242, 0.1922, 0.4954], ["In", "2d", 0.5, 0, 0.5], ["In", "4e", 0.4496, 0.6671, 0.477], ["O", "4e", 0.0197, 0.6511, 0.3353], ["O", "4e", 0.2975, 0.6561, 0.0792], ["O", "4e", 0.3227, 0.0128, 0.1031], ["O", "4e", 0.3522, 0.1724, 0.6242]], "relaxed_in": "r²SCAN", "starting_structure": "a calculated one from the Materials Project"}, "ground_state": {"method": "r²SCAN", "program": "dft", "energy_above_hull_meV_per_atom": 32, "band_gap_eV": 0.71, "magnetic_order": "antiferromagnetic"}, "notes_on_the_results": {"notes": ["With 2% less and more volume (steps of 0.02 in ln V), and the shape and atoms relaxed, in the same magnetic order, the pressure changes by +2.90 and −2.75 GPa, which is a bulk modulus of 141 GPa. Each 1% of volume changes a by 0.13%, b by 0.39% and c by 0.36%, and the angles too.", "The r²SCAN gap changes by +13 meV when squeezed and by −17 meV when stretched, so dE/d ln V is −0.75 eV and dE/dP is 5.3 meV per GPa.", "The least direct gap changes by +23 meV when squeezed and by −29 meV when stretched, so its dE/d ln V is −1.31 eV and its dE/dP is 9.3 meV per GPa.", "The integral of the spin density's size, which is 0.13 μB per atom, changes by −0.41% when squeezed and by +0.41% when stretched, so d ln m/d ln V is 0.21.", "A slope of under 1 eV in the volume is within the method's error, so even its sign is unsure.", "The remaining notes are on the crystal's structure and ground state.", "Without a U, the gap in r²SCAN of a compound with moments on an open d shell can be several times too narrow."]}, "run_times": {"this_property": ["r²SCAN relaxation in a fixed cell, 7 runs (56 atoms, 72 k-points, spin-polarised): from 1.7 min (1 step) to 4.2 min (5 steps) on 16 vCPUs (AMD EPYC), summing to 22 min.", "r²SCAN single point with band energies, 3 runs (56 atoms, 72 k-points, bands at 75 k-points, spin-polarised): 1.8 to 3.0 min each on 16 vCPUs (AMD EPYC), summing to 6.7 min.", "Together these used 7.7 vCPU-hours."]}}